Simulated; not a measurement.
{"formula": "Li7Sn3", "space_group": "P2_1/m", "property": "Seebeck coefficient against doping and temperature", "of": {"carriers": "holes"}, "method": {"name": "Boltzmann equation at a constant relaxation time, on HSE06's bands with spin–orbit coupling, as our own script fitted them to its levels and r²SCAN's", "program": "The DFT code and BoltzTraP2 26.3.1", "known_error": "In our tests on five undoped semimetals at 300 K, it had the wrong sign in two, and missed the measured coefficients by 8 to 79 μV/K, while it gave another, Fe₂VAl, a false gap of about 1 eV. In later tests with the DFT code on ScAs and WSi₂, whose bands overlap by over 1 eV, it had the right signs, and missed their small coefficients by up to 7 μV/K. Our only test on a doped crystal whose bands overlap by over 0.1 eV in r²SCAN was Cu₃SbSe₄, which is really a semiconductor, and there it missed measured coefficients by up to 370 μV/K."}, "notes": ["Each mass is that of one parabolic band with as many holes and the same conductivity or Seebeck coefficient. Those are of the holes alone, and count the undoped crystal's own among them.", "The values without an axis are for grains of all orientations side by side. In so low a symmetry the axes are the conductivity's principal ones, which are found anew at each doping and temperature.", "While one sign of carrier conducts, the coefficient depends on how the relaxation time changes with energy, and not on its length. The second set of values has scattering in proportion to the density of states, which in doped crystals missed measurements by more, nearly always falling short, and sometimes had the wrong sign. Among undoped semimetals it had the measured sign in CoSi, NbP, NbAs, TaAs and ScAs, but on r²SCAN's bands not in Fe₂VAl.", "Doping only moves the Fermi level in the static crystal's bands, which is crude at 10²¹ per cm³. Phonon drag and polarons are left out, and whether the crystal can be so doped or so heated isn't calculated."], "caution": "Some of these results are doubtful; see the notes after them.", "structure": {"cell": {"a": 8.52, "b": 4.726, "c": 9.409, "beta": 106.06}, "sites": [["Li", "2e", 0.0041, 0.25, 0.3779], ["Li", "2e", 0.1858, 0.25, 0.1648], ["Li", "2e", 0.2026, 0.25, 0.6801], ["Li", "2e", 0.4005, 0.25, 0.9852], ["Li", "2e", 0.3994, 0.25, 0.4644], ["Li", "2e", 0.6042, 0.25, 0.2756], ["Li", "2e", 0.9936, 0.25, 0.8705], ["Sn", "2e", 0.5975, 0.25, 0.7745], ["Sn", "2e", 0.8026, 0.25, 0.5681], ["Sn", "2e", 0.8036, 0.25, 0.0827]], "relaxed_in": "r²SCAN", "starting_structure": "a measured one from the Crystallography Open Database"}, "values": {"seebeck_coefficient_microvolt_per_K": null}, "ground_state": {"method": "r²SCAN", "program": "dft", "energy_above_hull_meV_per_atom": 0, "magnetic_order": "none"}, "notes_on_the_results": {"notes": ["The interpolation misses further points by about 15 meV, which is more than our check allows. So the figures are only a guide, and aren't counted as this crystal's values.", "The bands are r²SCAN's, corrected by a fit to HSE06's own levels at 36 k-points. Near the edges the fit misses a point that is left out of it by about 4 meV, on average.", "The bands have an overlap of 2.55 eV, against an overlap of 2.36 eV in r²SCAN with spin–orbit coupling. A narrow gap or an overlap can change much with the method, and these results with it. HSE06 was made self-consistent on a thin k-mesh, which can widen a narrow gap by about 0.05 eV.", "Within 0.3 eV of their top, the valence bands have maxima at the zone-boundary point k = (0.5, 0, −0.5) (one valley). Here k is in the reciprocal axes of the conventional cell. Valleys with a barrier of under 15 meV between them count as one.", "BoltzTraP2 interpolated the bands from 765 k-points that symmetry leaves distinct, and misses further points in and around the overlap by about 15 meV.", "If the real crystal has a gap, even HSE06 may leave it too narrow or closed, since the structure was relaxed without one, which can move the bonds that set it.", "The undoped crystal's own electrons and holes change the coefficient by 10 μV/K or more up to 10²⁰ per cm³ at 300 K, up to 10²¹ at 600 K and up to 10²¹ at 900 K, and the second set's often at heavier doping and lower temperature too. Those values hang on the overlap, and on giving electrons and holes the same relaxation time.", "The undoped values hang on the overlap, and the coefficient above all on the assumption that electrons and holes have the same relaxation time.", "The highest power factor is sought among the dopings of 10¹⁷ to 10²¹ per cm³ that give the coefficient the carriers' own sign, and leave the Fermi level within 0.5 eV of the overlap. At 300, 600 and 900 K it is still rising at one of those limits. At 300, 600 and 900 K its coefficient is under 100 μV/K in size, so the carriers' own conduction of heat would leave a poor thermoelectric."]}, "run_times": {"this_property": ["r²SCAN+SOC single point with band energies, 13 runs (20 atoms, 144 k-points): from 28 s (bands at 6 k-points) to 1.7 min (bands at 87 k-points) on 16 vCPUs (AMD EPYC), summing to 12 min.", "Gaussian-process model of a hybrid's correction to the bands, 3 runs: 1 s each on 4 vCPUs, summing to 3 s.", "HSE06+SOC single point with band energies, 2 runs (20 atoms, 12 k-points, light settings): 2.2 min (bands at 12 k-points) and 2.4 min (bands at 18 k-points) on 16 vCPUs (AMD EPYC).", "BoltzTraP2, band interpolation and Boltzmann transport (20 atoms, 18 bands, 765 irreducible k-points): 22 s on 4 vCPUs (Intel Xeon).", "BoltzTraP2, band interpolation and search for valleys (20 atoms, 18 bands, 765 irreducible k-points): 13 s on 4 vCPUs (Intel Xeon).", "Together these used 4.6 vCPU-hours."]}}